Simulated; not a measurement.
{"material": "amorphous Si₉₀Ca₁₀ oxide", "nominal_atomic_percent": {"Ca": 3.45, "O": 65.52, "Si": 31.03}, "how_its_cells_were_made": "The learned potential PET-MAD-S 1.6 cooled 6 melts of about 100 atoms (starting temperature 4100 to 4400 K) at 91 to 97 K/ps, with its pressure corrected to DFT's, to 45% of their starting temperature, and then to 300 K in a few ps. VASP, in r²SCAN+rVV10 without spin, then relaxed each glass's atoms and volume at 0 K. Springs kept the hot anions from pairing. So fast a quench leaves more disorder than a real glass has, and the composition may really crystallise or unmix.", "cell": "Number 4 of 6. One cell's values scatter about the glass's.", "atoms_in_the_cell": {"Ca": 4, "O": 66, "Si": 31}, "structure": {"method": "A learned potential's quench, last relaxed in r²SCAN+rVV10 by our DFT code.", "cubic_cell_side_angstrom": 11.554, "positions_angstrom": {"Ca": [[5.62, 11.11, 1.83], [6.84, 11.36, 7.78], [2.14, 11.09, 1.99], [8.99, 2.17, 7.57]], "O": [[8.26, 6.46, 9.86], [0.71, 4.74, 1.46], [5.98, 7.42, 10.92], [3.09, 4.09, 8.57], [9.79, 10.01, 1.17], [2.25, 2.6, 1.39], [11.21, 0.84, 8.26], [8.26, 8.76, 11.13], [9.71, 5.77, 3.64], [0.69, 1.68, 3.79], [10.26, 9.53, 5.67], [7.08, 8.56, 8.86], [8.99, 7.63, 1.86], [3.97, 10.76, 3.32], [8.52, 8.0, 4.41], [3.81, 0.49, 0.79], [1.81, 9.27, 1.05], [7.07, 1.05, 3.28], [9.65, 1.39, 3.46], [6.78, 3.09, 11.19], [4.62, 5.19, 11.06], [5.79, 3.97, 8.78], [1.74, 8.68, 9.99], [4.54, 5.34, 6.89], [8.44, 3.79, 9.33], [4.26, 6.88, 9.0], [10.6, 6.27, 6.06], [5.78, 11.3, 5.23], [3.43, 5.02, 1.8], [3.39, 0.9, 5.23], [11.17, 3.84, 4.78], [10.25, 0.17, 10.65], [10.02, 5.42, 8.54], [0.81, 6.97, 0.13], [4.35, 2.69, 6.84], [10.97, 8.16, 3.54], [1.78, 2.85, 5.92], [7.18, 9.68, 1.8], [4.77, 2.94, 1.18], [5.64, 7.69, 6.87], [11.26, 0.55, 1.57], [3.69, 9.93, 5.89], [6.28, 4.95, 1.5], [1.81, 4.73, 10.72], [1.54, 11.33, 9.68], [3.41, 2.5, 10.59], [1.11, 2.53, 9.48], [7.68, 9.31, 6.54], [1.97, 3.98, 3.62], [8.66, 0.81, 1.1], [8.23, 10.66, 4.43], [7.02, 1.7, 8.85], [1.33, 8.99, 5.15], [8.59, 4.87, 0.11], [10.76, 5.06, 10.77], [3.02, 7.56, 6.72], [8.07, 3.15, 2.05], [8.15, 6.79, 7.11], [7.75, 1.17, 6.02], [11.07, 9.84, 9.02], [9.05, 4.48, 6.14], [3.43, 7.49, 11.47], [8.9, 11.38, 8.34], [11.52, 10.8, 3.77], [1.73, 9.7, 7.61], [2.37, 1.09, 7.66]], "Si": [[1.01, 3.1, 4.53], [1.14, 9.83, 9.1], [9.23, 5.13, 10.09], [6.95, 3.11, 9.57], [4.33, 6.87, 7.38], [8.46, 9.03, 1.17], [4.78, 4.57, 1.01], [2.09, 4.11, 2.02], [9.55, 7.36, 3.33], [8.37, 1.64, 2.45], [0.55, 5.4, 11.52], [7.24, 0.35, 4.78], [7.46, 4.04, 0.81], [10.27, 11.25, 9.08], [4.19, 11.08, 4.86], [11.43, 9.34, 4.55], [2.43, 9.02, 6.34], [2.35, 3.5, 9.87], [7.41, 7.74, 10.25], [3.0, 1.91, 6.41], [4.54, 6.75, 10.6], [1.2, 1.09, 8.77], [7.14, 8.0, 7.35], [10.16, 5.07, 5.02], [4.5, 4.01, 7.8], [11.1, 0.71, 3.2], [9.43, 5.8, 7.14], [9.99, 11.51, 0.66], [1.93, 8.14, 11.53], [8.69, 9.37, 5.26], [3.57, 2.04, 0.58]]}}, "density": {"method": "The volume that VASP's r²SCAN+rVV10 gave after the learned potential's quench.", "known_error": "It was 4% from the measured density (root mean square) in 45 oxide glasses and dense films.", "g_per_cm3": 2.25}, "thermal_conductivity": {"method": "Calculated by the harmonic theory of Allen and Feldman, in r²SCAN+rVV10 without spin, by our plane-wave PAW DFT code. That relaxed the cell's atoms again at its volume, to 0.003 eV/Å, and found its force constants by perturbation theory, at 500 eV and Γ. They were interpolated to 4×4×4 wavevectors, with the long-ranged forces of the Born charges. A mode's diffusivity sums its couplings to the others by the heat flux, and we gave that sum's delta function a Gaussian's standard deviation of 1.4 meV, which is four spacings of the lower half of the modes. The modes have Bose–Einstein statistics, and the structure is frozen at every temperature. Anharmonicity, the long free paths of sound waves, any electrons' heat and a film's interfaces are left out.", "known_error": "It usually reads low, and it failed its check on films. For about 55 bulk oxide glasses at room temperature, it gave a median 0.8 of the measured value, and 0.65 to 1.1 for eight in ten. About a quarter of those were measured as diffusivities, which we multiplied by our own heat capacities. For 19 oxide and nitride films the median was 0.8 too, but that range was 0.5 to 1.6, and it predicted the changes between one laboratory's films no better than assuming none. In–Zn and In–Ga–Zn oxides read 0.45 to 0.75, and no oxide of Hf or Zr could be checked. Other temperatures are nearly unchecked, and the cold values can be much lower still, as Si₃N₄'s was at 100 K.", "at_300_k_w_per_m_k": 0.809, "along_x_y_and_z_at_300_k_w_per_m_k": [0.849, 0.783, 0.795], "by_temperature_w_per_m_k": {"100 K": 0.415, "150 K": 0.569, "200 K": 0.676, "250 K": 0.752, "300 K": 0.809, "400 K": 0.888, "500 K": 0.938, "600 K": 0.97}}, "dielectric_response": {"method": "Perturbation theory in r²SCAN+rVV10 by our DFT code, on a shifted 2×2×2 mesh, with the ions' part from the harmonic modes at Γ. One soft mode can dominate that part in a cell.", "known_error": "These weren't themselves checked against measurements. In 356 oxide cells both constants were a median 2% above those of a method in VASP, whose static constant erred by about 25% against measured oxides. That one was 1.6 to 1.8 times too high for five of nine films with much La or Zr, and only 0.4 to 0.6 of the four highest measured constants, those of Nb₂O₅, SrTa₂O₆, LaLuO₃ and a bismuth borate.", "electronic_dielectric_constant": 2.19, "static_dielectric_constant": 4.38, "mean_born_charges_e": {"Ca": 2.31, "O": -1.62, "Si": 3.16}}, "run_times": ["r²SCAN+rVV10 relaxation, perturbation theory with a field and Allen–Feldman sums in our DFT code (101 atoms): 441 s on 16 vCPUs (AMD EPYC)."]}